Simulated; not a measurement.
{"formula": "Ag7O8(NO3)", "space_group": "Fmm2", "property": "Bader charges", "method": {"name": "r²SCAN, with Bader's analysis of the density", "program": "our DFT code", "known_error": "In our tests on over 100 crystals, our DFT code's and VASP's mean charges of an element differed by 0.01 e in the median, and by about 0.3 e at most, in perchlorates, where our DFT code's match a calculation with all the electrons."}, "notes": ["Sites are numbered by element in the order of the structure's list, and are given only where an element's atoms differ by 0.05 e or more.", "A Bader charge is not an oxidation state: in a salt it's usually smaller, and in an alloy it also counts how the atoms share the space.", "Our own script averages the atoms' charges, and gives any maximum of the density on a bond between two like atoms of a non-metal or metalloid to those atoms.", "Electrons between the atoms, as in an electride, count as an atom's unless the density has a maximum there."], "caution": "The crystal's structure or ground state is in some doubt; see the notes after the results.", "structure": {"cell": {"a": 9.628, "b": 9.976, "c": 10.059}, "sites": [["Ag", "4a", 0, 0, 0], ["Ag", "8b", 0.25, 0.25, 0.0017], ["Ag", "8c", 0, 0.2469, 0.7479], ["Ag", "8d", 0.2467, 0, 0.2533], ["N", "4a", 0, 0, 0.5207], ["O", "4a", 0, 0, 0.6455], ["O", "8c", 0, 0.1091, 0.4599], ["O", "16e", 0.1427, 0.139, 0.1399], ["O", "16e", 0.145, 0.1391, 0.8628]], "relaxed_in": "r²SCAN", "starting_structure": "a calculated one from the Materials Project"}, "values": {"mean_charges_e": {"Ag": 1.1, "N": 0.87, "O": -0.78}, "charges_of_unlike_sites_e": {"Ag1": 1.01, "Ag2": 1.13, "Ag3": 1.11, "Ag4": 1.12, "O1": -0.59, "O2": -0.59, "O3": -0.86, "O4": -0.85}, "mean_basin_volumes_Å3": {"Ag": 15.3, "N": 5.8, "O": 11.7}}, "ground_state": {"method": "r²SCAN", "program": "our DFT code", "energy_above_hull_meV_per_atom": 2, "magnetic_order": "none"}, "notes_on_the_results": {"notes": ["The remaining notes are on the crystal's structure and ground state.", "Learned potentials relaxed some other structures of this formula and put them higher, and DFT didn't calculate them, so one may still be lower.", "By the formula's charges, there are holes on its Ag or its anions, which r²SCAN may spread too far. So the real crystal may have moments or a gap, as most other salts with such holes do in our calculations."]}, "run_times": {"this_property": ["Our DFT code, r²SCAN single point with Bader charges (19 atoms, 7×7×7 k-mesh): 22 s on 16 vCPUs (AMD EPYC)."]}}